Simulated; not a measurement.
{"film": "amorphous In–Ga–Zn oxide (In:Ga:Zn = 4:1:1)", "defect": "one Cl in place of an O", "series": "Cl atoms in place of O in amorphous In–Ga–Zn oxide (In:Ga:Zn = 4:1:1), from site to site", "method": "Plane-wave PAW DFT in our DFT code, at the one k-point (¼, ¼, ¼) and at the film's own fixed lattice. r²SCAN found the structures, with the middle of a smooth cutoff at 330 eV in the searches and then at 540 eV. HSE06, DD-PBE0 and HISS are single points at those structures, at 510 eV. DD-PBE0 has 1/ε∞ = 0.257 of exact exchange, by the film's calculated ε∞, and HISS is a double range-separated hybrid. An even number of electrons was relaxed without spin, and then tested for a lower magnetic state in r²SCAN, but not in the hybrids. \"HSE06, relaxed\" is no single point, but has each structure converged again in HSE06. At each charge DFT relaxed starting structures about the site. Where a first round of those gave a form of the wanted sort, with an even number of electrons, a learned potential proposed more. The lowest form of that sort was taken, which needn't be the lowest in the cell. Where hops were searched, it then settled, step by step, into any lower minimum that it reaches with its charge kept, either over less than 0.2 eV or, if that minimum is no hop away, by a way no higher than its lowest hop. The film wasn't annealed about it. At +1 it's the ion Cl⁻ at the chosen O's site, or within 2.5 Å of it. At −1, r²SCAN searched for a form that traps two further electrons on metals, of which one lies within 4.2 Å of that site or of the ion. Where there is none, or the level (+1/−1) lies over the conduction edge, it's a shallow donor as far as this search shows, and any such trap is at most metastable. Its starts had the ion at or beside its site, so that form and level are for an ion that has had no time to diffuse away. Parting into a neutral vacancy and a distant ion is often lower, and is estimated apart, where both were calculated. That adds the vacancy's formation energy to that of the added ion that is its cell's lowest in r²SCAN, with no interaction or barrier. Charge 0 wasn't searched, since all three traps of one electron that we tested gave it to the band in a larger cell. A formation energy has the Fermi level at the same method's conduction edge, counts Cl from ½Cl₂ and O from ½O₂ at rest, and has Kumagai and Oba's correction for a charge's images. A level (q/q′) is the Fermi level at which those charges' lowest forms tie. Unless they say otherwise, levels are counted from the same method's conduction edge in the perfect cell, with its atoms at rest, so a positive one is in the band. The valence edge is that cell's highest filled level, and a level under it means that the holes would rather be in the band. Two charges' forms may lie at different places, and what is calculated from both then includes the energy of that move. The edges are from a 2×2×2 mesh through Γ. Electrons that spread over more than a quarter of the atoms are the band's, and give no value. Atoms' charges and spins, lengths and harmonic wavenumbers are r²SCAN's, the last with all but the defect's own atoms held. A free energy adds the ideal gases, those atoms' modes and an O₂'s spin states, less the chosen O's three modes for each O of the film that those atoms include or replace, and no other change in the film's vibrations or edges. To see whether the glass itself had relaxed, each of r²SCAN's forms was undone and relaxed, which can miss a gain. A form one hop away wasn't, and may include one. It's the end of a hop that was recorded, and others may end lower. In, Ga and Zn count as bonded to O, F or N within 2.65, 2.35 and 2.5 Å, and to Cl within 0.35 more. Two anions are bonded within 2.1 Å, or 2.3 with Cl. A metal's count of O leaves out an added O₂. Its bond to O is broken or made if it passes that length by 0.15 Å on both sides. Coordinates are in Å from the middle of the defect's anions, or from the O that has most of a lone hole, as are a form's distances to the chosen site and to other forms. The film's change leaves out any atom that is added or taken out, with its bonds.", "film's_making": "The film is modelled by 7 cubic, periodic and stoichiometric cells of 174 atoms, with no surface and no hydrogen of their own. A learned potential cooled each from a melt, at 10 K/ps from 1,900 to 700 K, at no pressure. 1 more of this film's cells was dropped for beginning to crystallise. r²SCAN relaxed the cells to zero pressure, though a cube keeps a shear stress of about 1 GPa, and aged them: it put a vacancy (neutral, and +2) or a proton at each O, or a hydride beside each metal atom, relaxed, undid that and relaxed again, and kept any form that was over 0.04 eV lower with no O–O or metal–metal bond. A wider search can still find lower ones. A sputtered or ALD film isn't made so, and its structure may differ.", "known_errors": "At 30 sites of ten such defects in three compositions, r²SCAN's search was repeated with up to twice the starts and other random shakes. Of their 55 forms, 51 kept their energy within 0.05 eV. The other four differed by 0.3 to 0.5 eV (20 to 35% of r²SCAN's mean gap), two each way, so a search can miss a lower form. The two that fell were among the five traps beside F or Cl, so the level (+1/−1) may well be too high, there by 0.15 eV. In cells four times as large, relaxed again in r²SCAN at the lower cutoff and with no new search, 55 formation energies moved by 0.13 eV, and 39 levels by 0.12 (root mean squares; both about 9% of that gap). Those of charged added O, of two holes and of two trapped electrons moved by up to 0.5. At the same structures, 16 r²SCAN levels differed in VASP by 0.04 eV, and 47 formation energies by 0.08 (root mean squares; 3 and 6% of that gap). At 15 sites this defect's formation energy at +1 was higher there, by 0.13 eV (9%) on average, for a reason that we haven't traced. From each method's conduction edge, 27 two-electron levels of added O, and of N, F or Cl in an O's place, lay on average 0.60 eV higher in r²SCAN than in the RPA with G₀W₀'s edge, and 0.42 higher in HSE06 (20 and 14% of G₀W₀'s gap). DD-PBE0's and HISS's differed from the RPA's by 2 and 4% of it (root mean squares).", "lab_check": "No energy or level of this defect in an amorphous film was compared with a measurement, so those and their trends with composition are unchecked. In crystals, the enthalpies of making ZnCl₂, GaCl₃ and InCl₃ from their metals' oxides and Cl₂, with O₂ given off, were compared with measured ones, at 298 K and with r²SCAN's harmonic modes. HSE06's were 0.06 eV off for each Cl (a root mean square; 25% of these small enthalpies), within our bar of 0.2 eV, r²SCAN's 28%, DD-PBE0's 24% and HISS's 9%. HSE06's changes between metals were off by 12% of the measured changes, within our bar of 50%. None has dispersion, which would lower these open crystals, so errors may cancel there. HSE06's gap of amorphous InGaZnO₄ is 21% under measured ones, and DD-PBE0's and HISS's are 8 to 9% over.", "cell": {"atoms": "In48 Ga12 Zn12 O102", "side_Å": 13.24, "film's_density_g/cm³": 6.37}, "site": "cell 7, site 169 (In4), an O that was chosen at random, apart from its cell's others", "that_O_in_the_perfect_film": {"its_metals_(and_how_many_O_each_has)": "In at 2.13 Å (6 O), In at 2.18 Å (6 O), In at 2.26 Å (5 O), In at 2.32 Å (6 O)", "Bader_charge_e": -1.3, "electron's_potential_energy_over_the_mean_at_O_eV": -0.04, "atoms_within_3.5_Å_of_it_xyz": "O 0.00 0.00 0.00; In -1.75 1.06 -0.60; In -0.93 -0.52 1.90; In -0.07 -1.56 -1.64; In 2.14 0.66 -0.61; O -2.11 -0.85 -1.61; O 1.63 -0.59 -2.25; O 2.63 0.30 1.37; O -2.83 0.15 0.96; O -0.59 1.50 2.64; O 1.46 2.75 0.82; O 0.62 -1.55 2.78; O 0.60 -3.17 -0.40; Ga -0.24 2.90 1.48; O -1.16 2.04 -2.41; O -1.95 -2.58 1.06; O -1.76 2.99 0.37"}, "cell's_gap_eV": {"r²SCAN": 1.05, "HSE06": 2.12, "DD-PBE0": 2.87, "HISS": 3.0, "HSE06, relaxed": 2.22}, "calculated_static_permittivity_in_the_correction": 14.0, "charges": [{"charge": "+1", "starting_structures": "22", "it_is": "a chloride ion", "its_anions": [{"atom": "Cl", "its_metals_(and_how_many_O_each_has)": "In at 2.51 Å (5 O), In at 2.52 Å (5 O), In at 2.64 Å (5 O), In at 2.72 Å (4 O)", "Bader_charge_e": -0.65}], "from_the_chosen_site_Å": 0.33, "film's_change": {"furthest_move": "In by 0.62 Å", "move_over_0.5_Å": "1 In"}, "atoms_within_3.5_Å_xyz": "Cl 0.00 0.00 0.00; In -2.20 0.97 -0.70; In -1.37 -0.67 2.01; In 2.46 0.26 -0.92; In -0.27 -1.78 -2.04; O 2.61 0.20 1.15; O -2.25 -0.98 -1.70; O 1.49 -0.81 -2.46; O -0.90 1.36 2.58; O 1.19 2.73 0.79; O 0.37 -1.60 2.66; Ga -0.52 2.78 1.42; O -3.12 -0.03 0.88; O 0.37 -3.25 -0.60; O -1.37 1.90 -2.46; In 2.37 -1.77 1.82; O -2.03 2.82 0.31", "its_own_atoms'_wavenumbers_cm⁻¹": [310, 245, 161], "formation_energy_eV": {"r²SCAN": 1.61, "HSE06": 1.92, "DD-PBE0": 2.24, "HISS": 2.37, "HSE06, relaxed": 1.96}, "of_which_the_images'_correction_in_r²SCAN_eV": 0.1, "to_add_for_a_free_energy_eV": {"against": "1 bar of Cl₂ and 0.2 bar of O₂", "100 °C": -0.02, "250 °C": -0.04}}, {"charge": "−1", "starting_structures": "38, of which 38 shared their charge with a band, or had no bond to hold it", "no_form": "r²SCAN found none here, and the hybrids weren't tried."}], "levels_from_the_conduction_edge_eV": "None was found: in r²SCAN no form kept further electrons at the defect, so there it's probably a shallow donor.", "note_on_the_runs": "A run of rough relaxations has up to four, with the time of all and the steps of the longest.", "run_times": ["rough r²SCAN relaxations of a search, in our DFT code, 18 runs (174 atoms): 127 to 1,813 s each on 4 vCPUs (AMD EPYC, Intel Xeon).", "relaxations with a learned potential, and not DFT (174 atoms): 7 s on one shared H100.", "r²SCAN relaxation and single point, in our DFT code (174 atoms): 221 s on 8 vCPUs (AMD EPYC).", "single points in HSE06, DD-PBE0, HISS, with the search for lower states, in our DFT code (174 atoms): 44 s on one H100.", "HSE06 relaxation and single point, in our DFT code (174 atoms): 28 s on one H100.", "r²SCAN force constants by finite differences, in our DFT code, 2 runs (174 atoms): 232 to 288 s each on 8 vCPUs (AMD EPYC).", "the molecule Cl₂ in each method, with its modes, in our DFT code (2 atoms): 248 s on 8 vCPUs (Intel Xeon).", "the molecule O₂ in each method, in our DFT code (2 atoms): 58 s on one H200.", "rough r²SCAN relaxations of a search, in our DFT code (174 atoms): 11 s on one H200.", "r²SCAN relaxation and single point, in our DFT code (174 atoms): 15 s on one H200.", "single points in HSE06, DD-PBE0, HISS, with the search for lower states, in our DFT code (174 atoms): 43 s on one H200.", "HSE06 relaxation and single point, in our DFT code (174 atoms): 33 s on one H200.", "single points in r²SCAN, HSE06, DD-PBE0, HISS, with the search for lower states, in our DFT code (174 atoms): 137 s on one H200.", "single points in HSE06, with the search for lower states, in our DFT code (174 atoms): 41 s on one H200."]}